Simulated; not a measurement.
{"series": "CH3C(CH3)CH3* → CH3C(CH2)CH3* + H*, on the clean faces of conductors", "what_changes": "the face", "about": "These values are gathered from the members' own records, and the series may have further members that aren't given here. A pair of members is compared in the methods that have both. The methods disagree on it if two put it in opposite orders, each by more than any stated margin, and it's otherwise too close to tell if one is within that margin. Signs are counted likewise. A percentage is null where the mean size is within the margin. Agreement between methods doesn't show that they're right.", "quantities": [{"quantity": "the reaction's energy, in eV", "methods_and_checks": ["Plane-wave PAW DFT. rev-vdW-DF2 made the structures and vibrations, from starts that learned potentials proposed, and r²SCAN+rVV10, optB88-vdW and RPBE are single points on those structures. optB88-vdW is close kin to rev-vdW-DF2, so their agreement shows little, and RPBE has no dispersion, so it binds large fragments too weakly. A star marks what is adsorbed. Each fragment is alone in its cell on a clean face, where a film that grows is crowded and rough. Energies are electronic, with no zero-point energy unless they say so. Against 9 binding energies of H, O and small molecules on Ru, Rh and Ir, derived from measurements, the mean absolute error was 0.33 eV (29% of the mean size) in rev-vdW-DF2, 0.49 (43%) in r²SCAN+rVV10, 0.33 (29%) in optB88-vdW and 0.29 (25%) in RPBE. In rev-vdW-DF2, all of them were too strong. RPBE's error is mostly that of NH₃ and two alkanes, which it binds too weakly or not at all. In rev-vdW-DF2, 7 differences between them of over 0.2 eV (0.61 on average) were 25% off, and 100% had the right sign. So rev-vdW-DF2 missed our pass mark (0.2 eV and 25%, with differences under 50% off and 85% right in sign). Trends between faces are barely tested. No measured case had a halogen, a precursor or a large ligand, or was on Mo or a compound."], "members": [{"member": "CsCl-type RuSi(110)", "rev-vdW-DF2": -0.07, "r²SCAN+rVV10": -0.11, "optB88-vdW": 0.13, "RPBE": 0.2}, {"member": "HfN(100)", "rev-vdW-DF2": 0.32, "r²SCAN+rVV10": 0.04, "optB88-vdW": 0.18, "RPBE": 0.25}, {"member": "NiAl(100)", "rev-vdW-DF2": -0.43, "r²SCAN+rVV10": -0.44, "optB88-vdW": -0.49, "RPBE": -0.31}, {"member": "Ru(0001)", "rev-vdW-DF2": -0.81, "r²SCAN+rVV10": -0.9, "optB88-vdW": -0.64, "RPBE": -0.71}, {"member": "Ru(10-11)", "rev-vdW-DF2": -0.87, "r²SCAN+rVV10": -0.99, "optB88-vdW": -0.72, "RPBE": -0.77}, {"member": "Ru(10-15)", "rev-vdW-DF2": -0.69, "r²SCAN+rVV10": -0.73, "optB88-vdW": -0.69, "RPBE": -0.71}, {"member": "RuAl(100)", "rev-vdW-DF2": 0.42, "r²SCAN+rVV10": 0.69, "optB88-vdW": 0.33, "RPBE": 0.42}, {"member": "RuAl(110)", "rev-vdW-DF2": -0.82, "r²SCAN+rVV10": -0.86, "optB88-vdW": -0.78, "RPBE": -0.79}, {"member": "TiN(100)", "rev-vdW-DF2": 0.58, "r²SCAN+rVV10": 0.62, "optB88-vdW": 0.54, "RPBE": 0.56}, {"member": "tetragonal WSi₂(112)", "rev-vdW-DF2": 0.25, "r²SCAN+rVV10": 0.17, "optB88-vdW": 0.28, "RPBE": 0.34}, {"member": "β-Mo₂N(001)", "rev-vdW-DF2": -0.38, "r²SCAN+rVV10": -0.35, "optB88-vdW": -0.28, "RPBE": -0.13}, {"member": "ε-TaN(10-11)", "rev-vdW-DF2": -1.21, "r²SCAN+rVV10": -1.29, "optB88-vdW": -1.13, "RPBE": -0.89}], "agreement": {"margin": 0.05, "all methods but RPBE": {"on_each_member's_sign": {"agree": 10, "disagree": 1, "too_close_to_tell": 1}, "on_each_pair's_order": {"agree": 57, "disagree": 3, "too_close_to_tell": 6}}, "all methods": {"on_each_member's_sign": {"agree": 10, "disagree": 1, "too_close_to_tell": 1}, "on_each_pair's_order": {"agree": 57, "disagree": 3, "too_close_to_tell": 6}}, "r²SCAN+rVV10 against rev-vdW-DF2": {"on_each_member's_sign": {"agree": 11, "disagree": 0, "too_close_to_tell": 1}, "on_each_pair's_order": {"agree": 61, "disagree": 2, "too_close_to_tell": 3}, "mean_difference": -0.0367, "mean_absolute_difference_as_percent_of_the_mean_size": 16.4, "mean_absolute_difference_in_changes_between_members_as_percent_of_their_mean_size": 18.9}, "optB88-vdW against rev-vdW-DF2": {"on_each_member's_sign": {"agree": 11, "disagree": 1}, "on_each_pair's_order": {"agree": 58, "disagree": 1, "too_close_to_tell": 7}, "mean_difference": 0.0367, "mean_absolute_difference_as_percent_of_the_mean_size": 16.1, "mean_absolute_difference_in_changes_between_members_as_percent_of_their_mean_size": 18.3}, "RPBE against rev-vdW-DF2": {"on_each_member's_sign": {"agree": 11, "disagree": 1}, "on_each_pair's_order": {"agree": 60, "disagree": 1, "too_close_to_tell": 5}, "mean_difference": 0.0975, "mean_absolute_difference_as_percent_of_the_mean_size": 20.3, "mean_absolute_difference_in_changes_between_members_as_percent_of_their_mean_size": 20.7}}}, {"quantity": "the barrier, as the rise from the reactants to the highest of them, the top and the products, in eV", "methods_and_checks": ["Plane-wave PAW DFT. rev-vdW-DF2 made the structures and vibrations, from starts that learned potentials proposed, and r²SCAN+rVV10, optB88-vdW and RPBE are single points on those structures. optB88-vdW is close kin to rev-vdW-DF2, so their agreement shows little, and RPBE has no dispersion, so it binds large fragments too weakly. A star marks what is adsorbed. Each fragment is alone in its cell on a clean face, where a film that grows is crowded and rough. Energies are electronic, with no zero-point energy unless they say so. Against 15 barriers of small molecules on Ru, Rh, Ir and NiAl, derived from measurements (three are those of functionals that match molecular beams, one of them RPBE), the mean absolute error was 0.41 eV (46% of the mean size) in rev-vdW-DF2, 0.50 (55%) in r²SCAN+rVV10, 0.35 (39%) in optB88-vdW and 0.16 (18%) in RPBE. On average rev-vdW-DF2 put the 7 from the gas 0.56 eV (77%) too low, the 5 splittings on the surface 0.29 eV (31%) too low and the 3 recombinations 0.28 eV (22%) too high. In rev-vdW-DF2, 29 differences between them of over 0.2 eV (0.87 on average) were 58% off, and 86% had the right sign. So rev-vdW-DF2 missed our pass mark (0.2 eV and 25%, with differences under 50% off and 85% right in sign). RPBE met it. Trends between faces are barely tested. No measured case had a halogen, a precursor or a large ligand, or was on Mo or a silicide."], "members": [{"member": "CsCl-type RuSi(110)", "rev-vdW-DF2": 0.5, "r²SCAN+rVV10": 0.55, "optB88-vdW": 0.66, "RPBE": 0.47}, {"member": "HfN(100)", "rev-vdW-DF2": 1.36, "r²SCAN+rVV10": 1.48, "optB88-vdW": 1.35, "RPBE": 1.46}, {"member": "NiAl(100)", "rev-vdW-DF2": 1.05, "r²SCAN+rVV10": 1.1, "optB88-vdW": 1.11, "RPBE": 1.2}, {"member": "Ru(0001)", "note": "The saddle's mode hardly changes the reacting C–H distance, so it's mainly another motion, such as a turn, a slide or an approach to the slab.", "rev-vdW-DF2": 0.37, "r²SCAN+rVV10": 0.37, "optB88-vdW": 0.41, "RPBE": 0.38}, {"member": "Ru(10-11)", "rev-vdW-DF2": 0.04, "r²SCAN+rVV10": 0.01, "optB88-vdW": 0.12, "RPBE": 0.07}, {"member": "Ru(10-15)", "rev-vdW-DF2": 0.08, "r²SCAN+rVV10": 0.09, "optB88-vdW": 0.11, "RPBE": 0.04}, {"member": "RuAl(100)", "rev-vdW-DF2": 1.41, "r²SCAN+rVV10": 1.53, "optB88-vdW": 1.39, "RPBE": 1.37}, {"member": "RuAl(110)", "rev-vdW-DF2": 0.01, "r²SCAN+rVV10": 0.01, "optB88-vdW": 0.03, "RPBE": 0.02}, {"member": "TiN(100)", "rev-vdW-DF2": 1.38, "r²SCAN+rVV10": 1.57, "optB88-vdW": 1.39, "RPBE": 1.15}, {"member": "tetragonal WSi₂(112)", "rev-vdW-DF2": 1.76, "r²SCAN+rVV10": 1.85, "optB88-vdW": 1.87, "RPBE": 1.98}, {"member": "β-Mo₂N(001)", "rev-vdW-DF2": 0.36, "r²SCAN+rVV10": 0.42, "optB88-vdW": 0.46, "RPBE": 0.59}, {"member": "ε-TaN(10-11)", "rev-vdW-DF2": 0.11, "r²SCAN+rVV10": 0.18, "optB88-vdW": 0.12, "RPBE": 0.06}], "agreement": {"margin": 0.05, "all methods but RPBE": {"on_each_member's_sign": {"agree": 10, "disagree": 0, "too_close_to_tell": 2}, "on_each_pair's_order": {"agree": 58, "disagree": 0, "too_close_to_tell": 8}}, "all methods": {"on_each_member's_sign": {"agree": 9, "disagree": 0, "too_close_to_tell": 3}, "on_each_pair's_order": {"agree": 54, "disagree": 2, "too_close_to_tell": 10}}, "r²SCAN+rVV10 against rev-vdW-DF2": {"on_each_member's_sign": {"agree": 10, "disagree": 0, "too_close_to_tell": 2}, "on_each_pair's_order": {"agree": 59, "disagree": 0, "too_close_to_tell": 7}, "mean_difference": 0.0608, "mean_absolute_difference_as_percent_of_the_mean_size": 9.4, "mean_absolute_difference_in_changes_between_members_as_percent_of_their_mean_size": 9.8}, "optB88-vdW against rev-vdW-DF2": {"on_each_member's_sign": {"agree": 10, "disagree": 0, "too_close_to_tell": 2}, "on_each_pair's_order": {"agree": 58, "disagree": 0, "too_close_to_tell": 8}, "mean_difference": 0.0492, "mean_absolute_difference_as_percent_of_the_mean_size": 7.7, "mean_absolute_difference_in_changes_between_members_as_percent_of_their_mean_size": 8.5}, "RPBE against rev-vdW-DF2": {"on_each_member's_sign": {"agree": 9, "disagree": 0, "too_close_to_tell": 3}, "on_each_pair's_order": {"agree": 54, "disagree": 1, "too_close_to_tell": 11}, "mean_difference": 0.03, "mean_absolute_difference_as_percent_of_the_mean_size": 13.5, "mean_absolute_difference_in_changes_between_members_as_percent_of_their_mean_size": 19.7}}}]}